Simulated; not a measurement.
{"conductor": "Rh (fcc)", "boundary": "Σ5 (310)[001] symmetric tilt boundary", "disorientation_deg": 36.9, "guest": "P", "series": ["The resistance that guests add to the Σ5 (310)[001] symmetric tilt boundary of Rh (fcc)", "The resistance that P adds to conductors' grain boundaries"], "method": "Landauer transmission at zero bias between two semi-infinite perfect crystals, from plane-wave PAW DFT in our DFT code, in r²SCAN, PBEsol and LAK (the meta-GGA of Lebeda, Aschebrock and Kümmel), all on one structure. The junction's potential comes from a slab of 81 atoms, with about 15 Å or more of each crystal, k-points that span 38 Å or more, a Gaussian smearing of 0.1 eV and no search for lower electronic states. Each crystal's potential comes from a bulk run of its own. The plane waves fade out smoothly around 450 eV in r²SCAN, 360 eV in PBEsol and 570 eV in LAK. The conductance per area, G, is averaged over the electrons' energies at 300 K, with the atoms at rest, and is summed over 560 inequivalent k-points in r²SCAN, which the program refined. With G₁ and G₂ the perfect crystals' ballistic conductances, the specific resistance is 1/G − (1/G₁ + 1/G₂)/2, a formula that takes the arriving electrons' directions to be randomised. 1 fΩ m² is 10⁻¹⁵ Ω m². Those sizes and methods are of the cell with 4.38 guests per nm². The clean boundary has the same cutoffs, in its own repeat.", "structure_found_by": "The clean boundary is flat, ordered and at 0 K. 3,467 trials on interatomic potentials, ranked by the learned potential PET-MAD, proposed its forms. r²SCAN relaxed the best in a periodic bicrystal, whose boundaries are about 12 Å apart, and this is the lowest that ended soundly, or the simplest that ties with it. It was then set between two perfect crystals at r²SCAN's lattice, which were held at the offset of that bicrystal's grains, and r²SCAN relaxed the 18 Å between them again, in a slab with about 7 Å or more of each. At 1.09 guests per nm², a learned potential proposed the guest's sites, r²SCAN relaxed 8 of them, and the lowest sound one was taken. Each denser cell starts from that site in a smaller repeat, with no new search, so it needn't be the lowest form at its coverage, and whether it would form wasn't calculated. Every cell was relaxed as a bicrystal with guests at one of its two boundaries, whose grains could part and slide, and then between perfect crystals as the clean one was. The guests are an ordered array, and not a random one. The dilute guest had no moment over 0.1 μB, so no cell has spin.", "tests": "On 15 ordered grain boundaries in 11 conductors, 25 Å of each crystal in the slab changed the resistance by at most 0.5%. Relaxing a region about 10 Å thicker around each of those boundaries changed its resistance by at most 2%. As a second code, SIESTA with TBtrans repeated 200 of our smaller ordered boundaries in PBEsol, on the same structures and by the same formula. Of those, 95 had a guest, and 183 were drawn at random. It gave no result on 2 more. Our DFT code's whole resistance differed from SIESTA's by a median 1.3%, and by at most 20%. In seven null tests, in which the guest was the host's own atom in a shaken supercell, the resistance came within 1.5% of the clean boundary's, and our margin for a real change is twice that. Without the refined run, what the guests add in the main method moved by a median 0.2% of the clean boundary's resistance, and by at most 3%, in 51 cells of 19 cases. A null test at copper's coherent twin was then 3.6% off, so without that run the margin is 7% at a boundary that reflects under a tenth.", "lab_check": "We found no usable measurement of what a known amount of an impurity adds to a boundary's resistance. On elemental metals' clean boundaries this method missed its lab check, as in earlier studies, since real polycrystals resisted up to several times as much.", "the_dilute_site": {"about": "In r²SCAN, PBEsol and RPBE, on r²SCAN's structures, scaled to each method's lattice, at a fixed length and at 0 K. A negative energy favours the boundary over the guest's lowest site in the bulk. In 20 tests, twice the area moved such an energy by about 0.04 eV on average (3 to 6% of the mean size), and by 0.2 eV at most. The lab check above isn't of these energies.", "sort": "an added atom", "distance_from_the_boundary's_plane_A": 0.72, "segregation_energy_eV": {"r²SCAN": -1.8, "PBEsol": -1.77, "RPBE": -1.73}}, "by_coverage": [{"guests_per_nm2": 1.09, "guests'_spacing_along_their_rows_and_between_those_A": [9.7, 9.5], "doubts": ["Some of these results are doubtful; see the notes after them."], "results": {"r²SCAN": {"specific_resistance_fOhm_m2": 0.503, "conductance_per_fOhm_m2": 1.08, "perfect_crystal's_ballistic_conductance_per_fOhm_m2": 2.37, "percent_of_channels_reflected": 54.3, "program's_estimate_of_the_k_sum's_error_in_the_conductance_percent": 0.9}, "PBEsol": {"specific_resistance_fOhm_m2": 0.514, "conductance_per_fOhm_m2": 1.064, "perfect_crystal's_ballistic_conductance_per_fOhm_m2": 2.35, "percent_of_channels_reflected": 54.7, "program's_estimate_of_the_k_sum's_error_in_the_conductance_percent": 1.0}, "LAK": {"specific_resistance_fOhm_m2": 0.489, "conductance_per_fOhm_m2": 1.101, "perfect_crystal's_ballistic_conductance_per_fOhm_m2": 2.38, "percent_of_channels_reflected": 53.8, "program's_estimate_of_the_k_sum's_error_in_the_conductance_percent": 0.9}}, "clean_boundary's_specific_resistance_fOhm_m2": {"r²SCAN": 0.525, "PBEsol": 0.543, "LAK": 0.502}, "added_resistance_fOhm_m2": {"r²SCAN": -0.022, "PBEsol": -0.029, "LAK": -0.014}, "added_as_percent_of_the_clean": {"r²SCAN": -4, "PBEsol": -5, "LAK": -3}, "agreement": "The change is within our margin of 3% in some of the methods.", "in_r²SCAN": {"guest's_neighbours_within_1.25_times_its_shortest_bonds_A": {"Rh": [2.25, 2.28, 2.3, 2.3, 2.36, 2.45, 2.45]}, "widening_over_the_clean_boundary_A": 0.09, "grains'_slide_from_the_start_A": 0.21, "largest_change_in_a_distance_under_3.5_A_from_the_start_A": 0.15, "guest's_Bader_charge_e": 0.14}, "notes_on_the_results": {"doubts": ["In r²SCAN and PBEsol and LAK this cell or the clean one lacks the second, refined self-consistent run, so their difference is less sure.", "In the transmission's longer slab r²SCAN leaves a force of 0.11 eV/Å on a relaxed atom."]}}, {"guests_per_nm2": 4.38, "guests'_spacing_along_their_rows_and_between_those_A": [3.8, 6.0], "doubts": ["Some of these results are doubtful; see the notes after them."], "results": {"r²SCAN": {"specific_resistance_fOhm_m2": 0.546, "conductance_per_fOhm_m2": 1.032, "perfect_crystal's_ballistic_conductance_per_fOhm_m2": 2.36, "percent_of_channels_reflected": 56.3, "program's_estimate_of_the_k_sum's_error_in_the_conductance_percent": 0.9}, "PBEsol": {"specific_resistance_fOhm_m2": 0.555, "conductance_per_fOhm_m2": 1.019, "perfect_crystal's_ballistic_conductance_per_fOhm_m2": 2.35, "percent_of_channels_reflected": 56.6, "program's_estimate_of_the_k_sum's_error_in_the_conductance_percent": 0.9}, "LAK": {"specific_resistance_fOhm_m2": 0.534, "conductance_per_fOhm_m2": 1.047, "perfect_crystal's_ballistic_conductance_per_fOhm_m2": 2.38, "percent_of_channels_reflected": 56.0, "program's_estimate_of_the_k_sum's_error_in_the_conductance_percent": 0.8}}, "clean_boundary's_specific_resistance_fOhm_m2": {"r²SCAN": 0.525, "PBEsol": 0.543, "LAK": 0.502}, "added_resistance_fOhm_m2": {"r²SCAN": 0.021, "PBEsol": 0.012, "LAK": 0.032}, "added_as_percent_of_the_clean": {"r²SCAN": 4, "PBEsol": 2, "LAK": 6}, "agreement": "The change is within our margin of 3% in some of the methods.", "in_r²SCAN": {"guest's_neighbours_within_1.25_times_its_shortest_bonds_A": {"Rh": [2.23, 2.27, 2.32, 2.36, 2.36, 2.41, 2.41, 2.75, 2.75]}, "widening_over_the_clean_boundary_A": 0.38, "grains'_slide_from_the_start_A": 0.81, "largest_change_in_a_distance_under_3.5_A_from_the_start_A": 0.67, "guest's_Bader_charge_e": 0.12}, "notes_on_the_results": {"doubts": ["From its start at the searched site the grains slid by 0.8 Å, and neighbours' distances changed by up to 0.7 Å. So the boundary has changed its form, and the added resistance includes that.", "In r²SCAN and PBEsol and LAK this cell or the clean one lacks the second, refined self-consistent run, so their difference is less sure.", "In the transmission's longer slab r²SCAN leaves a force of 0.10 eV/Å on a relaxed atom."]}}], "the_boundary": {"about": "In r²SCAN, for the clean boundary in the periodic bicrystal. A bond joins atoms within 3.24 Å. An atom is disturbed if its neighbours lie, as a root mean square, over a tenth of the shortest bond from their places in either grain.", "lattice_constants_A": [3.801, 3.801, 3.801], "energy_J_m2": 1.458, "excess_volume_A3_per_A2": 0.35, "repeat's_area_A2": 22.8, "the_boundary's_plane_is": "a glide plane", "disturbed_atoms_per_nm2": 35.0, "net_bonds_missing_per_nm2": 26.3, "shortest_distances_A": {"bicrystal": {"Rh–Rh": 2.45}, "bulk": {"Rh–Rh": 2.69}}}, "structure_at_4.38_guests_per_nm2": {"guest's_place_among_the_atoms_between_counted_from_0": 16, "repeat_in_the_plane_A": [[3.8006, 0.0, 0.0], [0.0, 6.0093, 0.0]], "lower_crystal": {"fills_the_heights_below_A": 2.594, "vectors_A": [[-3.8006, 0.0, 0.0], [0.0, -6.0093, 0.0], [1.9003, -1.8028, 0.6009]], "atoms_A": [["Rh", -0.001, 4.481, 5.9]]}, "atoms_between_A": [["Rh", 1.899, 1.472, 2.905], ["Rh", -0.001, 5.679, 3.501], ["Rh", 1.899, 3.878, 4.09], ["Rh", -0.001, 2.074, 4.7], ["Rh", 1.899, 0.271, 5.303], ["Rh", -0.001, 4.474, 5.896], ["Rh", 1.899, 2.677, 6.497], ["Rh", -0.001, 0.871, 7.107], ["Rh", 1.899, 5.072, 7.71], ["Rh", -0.001, 3.285, 8.305], ["Rh", 1.899, 1.487, 8.89], ["Rh", -0.001, 5.652, 9.46], ["Rh", 1.899, 3.857, 10.162], ["Rh", -0.001, 2.097, 10.731], ["Rh", 1.899, 0.267, 11.235], ["Rh", -0.001, 4.477, 12.111], ["P", -0.001, 0.691, 12.57], ["Rh", 1.899, 2.683, 12.613], ["Rh", 1.899, 5.911, 13.832], ["Rh", -0.001, 1.911, 14.431], ["Rh", 1.899, 3.641, 15.07], ["Rh", -0.002, 5.442, 15.682], ["Rh", 1.899, 1.255, 16.249], ["Rh", -0.002, 3.081, 16.861], ["Rh", 1.899, 4.872, 17.46], ["Rh", -0.002, 0.661, 18.051], ["Rh", 1.899, 2.469, 18.638], ["Rh", -0.002, 4.276, 19.271], ["Rh", 1.899, 0.072, 19.862], ["Rh", -0.002, 1.867, 20.451], ["Rh", 1.899, 3.667, 21.051]], "upper_crystal": {"fills_the_heights_above_A": 21.359, "vectors_A": [[3.8006, 0.0, 0.0], [0.0, 6.0093, 0.0], [-1.9003, 1.8028, 0.6009]], "atoms_A": [["Rh", -0.002, 0.667, 18.054]]}}, "run_times": ["r²SCAN relaxation between two leads, in our DFT code (54 atoms): 8 s on one H200.", "r²SCAN relaxation of a bicrystal and its third vector, in our DFT code, 2 runs (152 to 153 atoms): 262 to 489 s each on 32 vCPUs (Intel Xeon).", "r²SCAN relaxation between two leads, in our DFT code, 2 runs (55 to 213 atoms): 121 to 432 s each on 32 vCPUs (AMD EPYC 9755, Intel Xeon).", "r²SCAN transmission in our DFT code, 2 runs (80 to 317 atoms): 40 to 257 s each on one H100.", "PBEsol transmission in our DFT code (317 atoms): 292 s on one H100.", "LAK transmission in our DFT code, 2 runs (80 to 317 atoms): 40 to 238 s each on one H100.", "PBEsol transmission in our DFT code, 2 runs (80 to 81 atoms): 312 to 971 s each on 32 vCPUs (AMD EPYC, Intel Xeon).", "r²SCAN relaxation of a bicrystal and its third vector, in our DFT code, 2 runs (38 to 39 atoms): 18 to 142 s each on 16 vCPUs (AMD EPYC, Intel Xeon).", "r²SCAN transmission in our DFT code (81 atoms): 2,541 s on 32 vCPUs (Intel Xeon).", "LAK transmission in our DFT code (81 atoms): 532 s on 32 vCPUs (AMD EPYC)."]}